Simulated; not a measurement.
{"formula": "La3Pd3Au", "space_group": "C2/m", "property": "relaxed structure and formation energy", "method": {"name": "r²SCAN", "program": "dft", "known_error": "On alloys and other crystals with few anions or none in our tests, it missed measured formation enthalpies by 0.05 eV per atom and volumes by 1.5% on average. Its competing phases and elements may have used any of our builds. Put on one zero, their energies agreed within 0.13 meV per atom in nine of ten, but about one magnetic run in fifty ended in another state."}, "notes": ["A learned potential took the relaxation's first steps, and DFT finished it. No distortion of lower symmetry was looked for, except any that an order of spins or orbitals brings, so the crystal may be unstable against one.", "The values with spin–orbit coupling rest on a further run, with no atom moved. All the others leave it out.", "The hull is built from a list of measured and predicted phases of these elements, in the same method. Most of those were relaxed by a learned potential and then loosely by DFT, which in a few left the potential's cell as it was.", "In our tests the cohesive energies of 22 transition metals missed by 0.4 eV per atom on average, and a compound carries its elements' errors in proportion.", "The states at the Fermi level are averaged over about 0.1 eV.", "A label such as La1 counts that element's sites, in the structure's order.", "The formation energy is relative to double hcp La, fcc Pd (ferromagnetic in r²SCAN, unlike the real metal; the moments lower that metal by about 10 meV per Pd atom) and fcc Au.", "Our list of phases has no other structure of this formula, so none was compared."], "structure": {"cell": {"a": 10.999, "b": 4.107, "c": 15.92, "beta": 106.6}, "sites": [["La", "4i", 0.0265, 0, 0.3896], ["La", "4i", 0.1047, 0, 0.9239], ["La", "4i", 0.2285, 0, 0.2243], ["Pd", "4i", 0.3676, 0, 0.4695], ["Pd", "4i", 0.3818, 0, 0.9248], ["Pd", "4i", 0.5029, 0, 0.2243], ["Au", "4i", 0.2695, 0, 0.6271]], "relaxed_in": "r²SCAN", "before_relaxation": {"source": "a calculated one from the Alexandria database", "space_group": "C2/m", "cell": {"a": 11.042, "b": 4.095, "c": 16.042, "beta": 106.17}, "sites": [["La", "4i", 0.0223, 0, 0.3889], ["La", "4i", 0.1051, 0, 0.9244], ["La", "4i", 0.2261, 0, 0.223], ["Pd", "4i", 0.3669, 0, 0.4702], ["Pd", "4i", 0.3817, 0, 0.9251], ["Pd", "4i", 0.5, 0, 0.2234], ["Au", "4i", 0.2726, 0, 0.6289]]}}, "values": {"formation_energy_eV_per_atom": -0.84, "energy_above_hull_meV_per_atom": 41, "cohesive_energy_eV_per_atom": 4.77, "band_gap_eV": 0.0, "states_at_fermi_level_per_eV_per_atom": 0.7, "unenhanced_sommerfeld_coefficient_mJ_per_K2_per_mol_of_atoms": 1.65, "density_g_per_cm3": 8.99, "volume_Å3_per_atom": 24.62, "magnetic_order": "none", "formation_energy_with_spin_orbit_eV_per_atom": -0.843, "band_gap_with_spin_orbit_eV": 0.0, "states_at_fermi_level_with_spin_orbit_per_eV_per_atom": 0.69, "dimensions_of_bonding": 3, "is_polar": false, "nearest_neighbours_Å": {"Pd–Au": 2.74, "Pd–Pd": 2.79, "La–Pd": 3.02}, "neighbours": {"La1": "7 Pd at 3.02 to 3.60 Å, 3 Au (2 at 3.11 and 1 at 3.19 Å) and 2 La at 3.72 and 3.90 Å", "La2": "7 Pd at 3.04 to 3.20 Å and 6 La at 3.75 to 3.99 Å", "La3": "5 Pd (1 at 3.02, 2 at 3.11 and 2 at 3.22 Å), 2 Au at 3.13 Å and 4 La (1 at 3.75, 1 at 3.90 and 2 at 3.95 Å) [1 more Pd at 3.76 Å]", "Pd1": "3 Au (2 at 2.74 and 1 at 3.00 Å), 1 Pd at 2.79 Å and 5 La (2 at 3.02, 2 at 3.19 and 1 at 3.60 Å)", "Pd2": "2 Pd at 2.99 Å and 7 La at 3.04 to 3.20 Å", "Pd3": "1 Au at 2.91 Å, 1 Pd at 2.99 Å and 7 La at 3.02 to 3.29 Å", "Au": "4 Pd (2 at 2.74, 1 at 2.91 and 1 at 3.00 Å) and 5 La (2 at 3.11, 2 at 3.13 and 1 at 3.19 Å)"}, "lowest_mixture_of_other_formulas": [{"formula": "La3Pd5", "space_group": "Fdd2", "share_of_atoms": 0.571, "formation_energy_eV_per_atom": -0.879, "structure_is_by_analogy": true}, {"formula": "LaAu", "space_group": "Cmcm", "share_of_atoms": 0.286, "formation_energy_eV_per_atom": -0.9, "structure_is_from": "the Materials Project"}, {"formula": "LaPd", "space_group": "Cmcm", "share_of_atoms": 0.143, "formation_energy_eV_per_atom": -0.844, "structure_is_from": "the Materials Project"}], "energy_above_that_mixture_meV_per_atom": 41}, "notes_on_the_results": {"notes": ["The relaxed crystal is itself among the listed phases, one from Alexandria.", "No lower state came from starting with parallel or opposed spins."]}, "run_times": {"relaxation_and_ground_state": ["The learned potential PET-MAD, first guess at the structure, which DFT may not use (14 atoms): 12 s on 4 vCPUs (Intel Xeon).", "r²SCAN single point (14 atoms, 36 k-points, spin-polarised): 42 s on 4 vCPUs (Intel Xeon).", "r²SCAN single point, 12 runs: from 9 s (14 atoms, 120 k-points, light settings) to 47 s (14 atoms, 120 k-points, spin-polarised, light settings) on 16 vCPUs, summing to 4.8 min.", "r²SCAN relaxation (14 atoms, 120 k-points, 6 steps): 50 s on 16 vCPUs (Intel Xeon).", "r²SCAN single point with band energies (14 atoms, 144 k-points, bands at 215 k-points): 49 s on 16 vCPUs (AMD EPYC).", "r²SCAN single point with density of states (14 atoms, 98 k-points, 784-point k-mesh for the density of states): 28 s on 16 vCPUs (Intel Xeon).", "r²SCAN+SOC single point with density of states (14 atoms, 98 k-points, 784-point k-mesh for the density of states): 2.2 min on 16 vCPUs (AMD EPYC).", "Together these used 2.5 vCPU-hours."]}}